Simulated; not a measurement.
{"formula": "Zr3TiZn8", "space_group": "P3m1", "property": "a calculation that gave no result", "of": {"calculation": "magnetocrystalline anisotropy", "settings": {"functional": "r2SCAN", "self-consistent": false}}, "method": {"name": "magnetocrystalline anisotropy, for the crystal as relaxed in r²SCAN", "program": "dft"}, "notes": ["The remaining notes are on the crystal's structure and ground state.", "r²SCAN can give a metal moments that are too large, or that the real one lacks, and can choose the wrong order."], "caution": "The crystal's structure or ground state is in some doubt; see the notes after the results.", "structure": {"cell": {"a": 5.179, "c": 8.34}, "sites": [["Zr", "1a", 0, 0, 0], ["Zr", "1a", 0, 0, 0.3718], ["Zr", "1b", "1/3", "2/3", 0.5094], ["Ti", "1b", "1/3", "2/3", 0.8724], ["Zn", "1c", "2/3", "1/3", 0.44], ["Zn", "1c", "2/3", "1/3", 0.939], ["Zn", "3d", 0.4952, 0.5048, 0.1868], ["Zn", "3d", 0.8374, 0.1626, 0.6908]], "relaxed_in": "r²SCAN", "starting_structure": "a calculated one from the Alexandria database"}, "ground_state": {"method": "r²SCAN", "program": "dft", "energy_above_hull_meV_per_atom": 8, "magnetic_order": "ferromagnetic"}, "notes_on_the_results": {"notes": ["The anisotropy is not settled, since the spins' response to spin–orbit coupling could not be solved.", "The remaining notes are on the crystal's structure and ground state.", "Another structure of this formula, one from the Materials Project in space group R3m, lies 6 meV per atom below the crystal."]}, "run_times": {"this_calculation": ["r²SCAN single point with force-theorem magnetic anisotropy, stopped by an error (12 atoms, 243 k-points, spin-polarised): 47 s on 16 vCPUs (AMD EPYC)."]}}